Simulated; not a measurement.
{"formula": "ZnAl2S4", "space_group": "P-42m", "property": "effective masses", "method": {"name": "r²SCAN without spin–orbit coupling or phonons, as the bare bands' conductivity masses, averaged over each edge's carriers at 300 K", "program": "The DFT code and BoltzTraP2 26.3.1", "known_error": "In our tests against HSE06 with spin–orbit coupling, r²SCAN's mean masses were 8% off for the electrons of 12 semiconductors and 13% off for the holes of nine, which were mostly too light."}, "notes": ["A carrier's mass is the harmonic mean over directions.", "The distance to the next band is the least at one k-point, among the states within 0.1 eV of the edge.", "Spin–orbit coupling splits a degenerate valence top, and can make the holes' density-of-states mass lighter.", "Coordinates of k are in the reciprocal axes of the conventional cell.", "The remaining notes are on the crystal's structure and ground state.", "The gap in r²SCAN is typically 20 to 30% too narrow, by our tests."], "caution": "Some of these results are doubtful; see the notes after them.", "values": {"electron_mass_mₑ": 0.5, "electron_masses_by_direction_mₑ": {"in the ab plane": 0.5, "along c": 0.51}, "electron_density_of_states_mass_mₑ": 1.1, "effective_density_of_conduction_states_at_300_K_per_cm3": 2.8e+19, "conduction_bottom_at": "Γ", "distance_to_the_next_conduction_band_eV": 0.0, "hole_mass_mₑ": 1.2, "hole_masses_by_direction_mₑ": {"in the ab plane": 0.86, "along c": 5.0}, "hole_density_of_states_mass_mₑ": 7.4, "effective_density_of_valence_states_at_300_K_per_cm3": 5e+20, "valence_top_at": "A", "distance_to_the_next_valence_band_eV": 0.0}, "structure": {"cell": {"a": 5.178, "c": 5.374}, "sites": [["Zn", "1a", 0, 0, 0], ["Al", "2f", 0.5, 0, 0.5], ["S", "4n", 0.2607, 0.2607, 0.2507]], "relaxed_in": "r²SCAN", "starting_structure": "a calculated one from the Alexandria database"}, "ground_state": {"method": "r²SCAN", "program": "dft", "energy_above_hull_meV_per_atom": 16, "magnetic_order": "none"}, "notes_on_the_results": {"notes": ["Three bands meet at the conduction bottom, to within 5 meV.", "Two bands meet at the valence top, to within 5 meV.", "HSE06 puts the valence top near k = (0.25, 0.25, 0), so the holes' masses may differ from these.", "The remaining notes are on the crystal's structure and ground state.", "The crystal lies 16 meV per atom above another structure of this formula, a measured one (COD 2310489) in space group Fd-3m."]}, "run_times": {"this_property": ["r²SCAN single point with band energies, 2 runs (7 atoms, 5×5×5 k-mesh): 6 s (bands at 2 k-points) and 14 s (bands at 48 k-points) on 4 vCPUs (Intel Xeon).", "r²SCAN single point with band energies, 5 runs (7 atoms, 5×5×5 k-mesh): from 4 s (bands at 257 k-points) to 15 s (bands at 320 k-points) on 16 vCPUs, summing to 47 s.", "BoltzTraP2, band interpolation and Boltzmann transport (7 atoms, 7 bands, 761 irreducible k-points): 32 s on 4 vCPUs (AMD EPYC).", "Together these used 16 vCPU-minutes."]}}